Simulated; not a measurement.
{"fragment": "MoBr4", "formula": "MoBr4", "covered_by": "Si*, 24 in the cell, or 17.7 a nm²", "face": "Mo₃Si(110)", "about": "Part of a network of reactions for the thermal atomic layer deposition of Mo3Si on itself. The slab was cut from the crystal at rev-vdW-DF2's lattice (a = 4.891 Å), and is 6.7 Å thick, with its lowest 44% of atoms held and Si outermost. In rev-vdW-DF2 it had the lowest surface energy of 15 endings of 5 low-index faces that aren't polar, each in its smallest cell, at chemical potentials midway between those of the film's equilibria with its two neighbouring solids. In rev-vdW-DF2's tests of this slab with Cl, CO and an adatom, a finer k-mesh than the energies' moved an energy of adsorption by up to 0.008 eV (0.5%), a wider cell (where the site was the same) by 0.005 eV (0.3%), and more held layers by 0.05 eV (3.1%), where the percentages are of those energies' mean size.", "method": "Plane-wave PAW DFT in our DFT code. rev-vdW-DF2 made the structures and vibrations, from starts that learned potentials proposed, and r²SCAN+rVV10, optB88-vdW and RPBE are single points on those structures. optB88-vdW is close kin to rev-vdW-DF2, so their agreement shows little. RPBE has no dispersion, so it binds large fragments too weakly, to the slab and to each other. A star marks what is adsorbed. Energies are electronic, with no zero-point energy unless they say so. PET-MAD ran with D3 dispersion. The slab is Mo48Si24, with its lowest 32 atoms held, in a cell of 1.35 nm² by 25 Å, with a dipole correction. Its k-mesh is 2×2 shifted for structures and 3×3 shifted for energies, which are extrapolated from a Gaussian smearing of 0.2 eV. Each energy had a search for lower electronic states. rev-vdW-DF2's also tested for a magnet, and the other methods have spin only where it found one. In a bond or a structure the slab's atoms are marked (s) and the layer's (l), and z is from the slab's highest atom under the layer alone. Atoms count as bonded within 1.22 times the sum of their covalent radii plus 0.1 Å, and hollows of different stacking aren't told apart. Wavenumbers are with the slab held still, so by the reduced mass the stretch of a bond to one of its atoms is too low, by up to about half where that atom is much the lighter. The layer is held still too, so the stretch of a heavy atom's bond to one of its light atoms can be several times too low. The layer serves as the surface. Its atoms stay near their places in the lowest arrangement found in which all touch the slab, and none of the slab's moves by over about 1.8 Å. Each energy is taken against that layer alone. Whatever the equation names is added to the whole layer. Whether such a layer would form, or last at a process's temperature, isn't tested here.", "the_layer_alone_in_rev-vdW-DF2": {"copies_by_their_bonds": {"Si to 1 Si": 7, "Si to 3 Mo and 2 Si": 5, "Si to 2 Mo and 2 Si": 4, "Si to 1 Mo": 3, "Si to 2 Mo and 1 Si": 2, "Si to 3 Mo and 1 Si": 2, "Si to 3 Mo and 3 Si": 1}, "contacts_of_bonding_length_between_copies": {"Si–Si": 40}}, "known_errors": ["Against 9 binding energies of H, O and small molecules on Ru, Rh and Ir, derived from measurements, the mean absolute error was 0.33 eV (29% of the mean size) in rev-vdW-DF2, 0.49 (43%) in r²SCAN+rVV10, 0.33 (29%) in optB88-vdW and 0.29 (25%) in RPBE. In rev-vdW-DF2, all of them were too strong. RPBE's error is mostly that of NH₃ and two alkanes, which it binds too weakly or not at all. In rev-vdW-DF2, 7 differences between them of over 0.2 eV (0.61 on average) were 25% off, and 100% had the right sign. So rev-vdW-DF2 missed our pass mark (0.2 eV and 25%, with differences under 50% off and 85% right in sign). Trends between faces are barely tested. No measured case had a halogen, a precursor or a large ligand, or was on Mo or a compound.", "In all 26 whole reactions that were checked against tabulated enthalpies (of metal halides, carbonyls and RuO₄), all four methods put the way from the gaseous precursor to the film too far uphill, by a mean 1.6 to 1.9 eV a molecule (47% to 57% of the mean size). Their spread doesn't show this error, and how it's shared among the steps is unknown.", "That check is of clean faces. Among spectators only two values were checked, water's binding among O on Ru and CO's barrier to burning among O on Rh (with 0.44 of a layer, against the measured 0.5), and the mean absolute error was 0.18 eV (20% of the mean size) in rev-vdW-DF2, 0.33 (37%) in r²SCAN+rVV10, 0.18 (21%) in optB88-vdW and 0.27 (30%) in RPBE. These are too few for a pass.", "A lower arrangement may exist. A fragment that is no step's reactant has seldom had such a start.", "Of 161 random states and tops on covered faces, a search twice as long from another seed found one lower by over 0.1 eV for 29 (18%), by 1.12 eV at most, and only a higher one for 25. It found one for 1 of the 2 that had none.", "In 14 random cases with no spin in the narrower cells, VASP's r²SCAN+rVV10 gave the saddles' heights over their two ends within 0.008 eV of this program's on average (1.0% of their mean size), and 0.04 eV at worst."], "search": "The learned potential PET-MAD relaxed 112 starts, and then 96 changes to the lowest. The starts brought the free molecule down onto the layer, and as that could bond its centre to the surface, 72 more were docked. Another learned potential relaxed the lowest again, with more starts. DFT relaxed 5 of the proposed structures.", "reaction": "MoBr4(g) → MoBr4*", "its_energy_eV": {"covered": {"rev-vdW-DF2": -2.83, "r²SCAN+rVV10": -2.45, "optB88-vdW": -2.79, "RPBE": -1.01, "range": "1.82 eV, 80% of their mean size (0.38 eV without RPBE)", "signs": "agree"}, "clean": {"rev-vdW-DF2": -3.6, "r²SCAN+rVV10": -3.33, "optB88-vdW": -3.52, "RPBE": -1.73}}, "rise_from_the_clean_face_eV": {"rev-vdW-DF2": 0.78, "r²SCAN+rVV10": 0.88, "optB88-vdW": 0.73, "RPBE": 0.72, "range": "0.16 eV, 21% of their mean size (0.15 eV without RPBE)", "signs": "agree"}, "in_rev-vdW-DF2": {"bonded": "Mo to 5 Si; Br to 1 Si (×3)", "bonded_on_the_clean_face": "Mo to 3 Mo and 1 Si; Br to 1 Mo (×2); Br to 1 Si (×2)", "bonds_to_the_slab_Å": {"Mo1–Si(l)": [2.52, 2.54, 2.55, 2.6, 2.73], "Br2–Si(l)": [2.4], "Br3–Si(l)": [2.47], "Br4–Si(l)": [2.48]}, "own_bonds_Å": {"Mo1–Br2": 2.79, "Mo1–Br3": 2.73, "Mo1–Br4": 2.71, "Mo1–Br5": 2.62}, "bader_charge_e": -1.22, "bader_charges_e": {"Mo1": 0.73, "Br2": -0.5, "Br3": -0.47, "Br4": -0.49, "Br5": -0.49}, "work_function_eV": {"the_layer_alone": 4.65, "with_it": 5.15}, "structure_Å": "Mo1 0.00 0.00 3.42; Br2 -1.70 -1.99 4.39; Br3 1.95 1.90 3.66; Br4 -1.39 1.65 5.06; Br5 1.38 -0.98 5.42; Si(l) 1.18 -2.10 2.59; Si(l) -0.54 1.45 1.42; Si(l) -2.52 0.96 2.96; Si(l) -0.86 -1.16 1.26; Si(l) 1.96 0.21 1.86; Si(l) -2.69 -2.50 2.25"}, "doubts": ["Some of these results are doubtful; see the notes after them."], "notes_on_the_results": {"doubts": ["MoBr4* moves distant atoms of the slab or the layer by up to 0.65 Å, so its energy may include a change of the face itself.", "On PET-MAD 58 of 112 starts of MoBr4* on the clean face broke up, so it may split as it lands. Its state is only the lowest that stayed whole."]}, "run_times": ["a search for a fragment's layers with the learned potential PET-MAD (104 atoms): 2,033 s on 16 vCPUs (AMD EPYC).", "anneals by molecular dynamics, and relaxations with a learned potential, and not DFT (96 atoms): 96 s on one shared H100.", "relaxations with a learned potential, and not DFT, 2 runs (96 to 101 atoms): 3 to 21 s each on one shared H100.", "rev-vdW-DF2 relaxation of a slab in our DFT code, 10 runs (96 to 101 atoms): 106 to 2,178 s each on 16 vCPUs (AMD EPYC, Intel Xeon).", "rev-vdW-DF2 single point on a slab in our DFT code, with a search for lower electronic states, 4 runs (96 to 101 atoms): 51 to 782 s each on 16 vCPUs (AMD EPYC, Intel Xeon).", "a search for a fragment's poses with the learned potential PET-MAD (101 atoms): 2,067 s on 16 vCPUs (Intel Xeon).", "r²SCAN+rVV10 single point on a slab in our DFT code, with a search for lower electronic states, 2 runs (96 to 101 atoms): 239 to 280 s each on 16 vCPUs (AMD EPYC, Intel Xeon).", "optB88-vdW single point on a slab in our DFT code, with a search for lower electronic states, 2 runs (96 to 101 atoms): 59 to 88 s each on 16 vCPUs (AMD EPYC).", "RPBE single point on a slab in our DFT code, with a search for lower electronic states, 2 runs (96 to 101 atoms): 63 to 100 s each on 16 vCPUs (Intel Xeon).", "rev-vdW-DF2 force constants of an adsorbate by finite differences in our DFT code (101 atoms): 619 s on 16 vCPUs (Intel Xeon)."]}